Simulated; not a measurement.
{"series": "ZrO2 with 2 X on cation sites and 1 anion vacancy, in a cell of 32 formula units, with the dopants in quasi-random arrangement 3, stress-free", "what_changes": "the element X", "about": "These values are gathered from the members' own records, and the series may have further members that aren't given here. A pair of members is compared in the methods that have both. The methods disagree on it if two put it in opposite orders, each by more than any stated margin, and it's otherwise too close to tell if one is within that margin. Signs are counted likewise. A percentage is null where the mean size is within the margin. Agreement between methods doesn't show that they're right.", "quantities": [{"quantity": "the monoclinic (P2₁/c) phase's energy over the polar phase's, in meV per formula unit", "methods_and_checks": ["DFT, from structures that the learned potential PET-MAD proposed. Each semilocal functional has its own relaxations, and any other method is a single point on those of r²SCAN+rVV10. The nearest checks against measurements follow, for r²SCAN+rVV10. The tetragonal phase's energy over the monoclinic's at 0 K, against the heats of that change in hot HfO2 and ZrO2: 28% too high on 2 values (mark 30%); the change is 98% off. This missed our marks. Whether the dopants with which one lab found a high remanent polarisation (Y, La, Sr, Ba, Nd, Sm and Er) favour polar over monoclinic HfO2, at 6.25%, more than those with a low one (Al, Ga, In, Mg, Co and Ni): 42 of 42 pairs go the right way. This met our marks. The order within either group wasn't tested. Which way HfO2's phases move with more Y, Sr, Ba, Mg or Ce, against experiment: 5 of 6 go the right way. This met our marks. The wrong one is Mg's."], "members": [{"member": "Al", "r²SCAN+rVV10": -32.5, "r²SCAN": -46.4, "PBEsol": -49.5, "LDA": -37.1, "HSE06": -58.7}, {"member": "Y", "r²SCAN+rVV10": -25.7, "r²SCAN": -41.5, "PBEsol": -43.4, "LDA": -29.6, "HSE06": -54.2}, {"member": "La", "r²SCAN+rVV10": -12.1, "r²SCAN": -26.0, "PBEsol": -27.6, "LDA": -13.3, "HSE06": -34.2}], "agreement": {"margin": 2.0, "all methods": {"on_each_member's_sign": {"agree": 3, "disagree": 0}, "on_each_pair's_order": {"agree": 3, "disagree": 0}}, "r²SCAN against r²SCAN+rVV10": {"on_each_member's_sign": {"agree": 3, "disagree": 0}, "on_each_pair's_order": {"agree": 3, "disagree": 0}, "mean_difference": -14.5, "mean_absolute_difference_as_percent_of_the_mean_size": 62.0, "mean_absolute_difference_in_changes_between_members_as_percent_of_their_mean_size": 9.3}, "PBEsol against r²SCAN+rVV10": {"on_each_member's_sign": {"agree": 3, "disagree": 0}, "on_each_pair's_order": {"agree": 3, "disagree": 0}, "mean_difference": -16.7, "mean_absolute_difference_as_percent_of_the_mean_size": 71.4, "mean_absolute_difference_in_changes_between_members_as_percent_of_their_mean_size": 10.8}, "LDA against r²SCAN+rVV10": {"on_each_member's_sign": {"agree": 3, "disagree": 0}, "on_each_pair's_order": {"agree": 3, "disagree": 0}, "mean_difference": -3.23, "mean_absolute_difference_as_percent_of_the_mean_size": 13.8, "mean_absolute_difference_in_changes_between_members_as_percent_of_their_mean_size": 16.7}, "HSE06 against r²SCAN+rVV10": {"on_each_member's_sign": {"agree": 3, "disagree": 0}, "on_each_pair's_order": {"agree": 3, "disagree": 0}, "mean_difference": -25.6, "mean_absolute_difference_as_percent_of_the_mean_size": 109.2, "mean_absolute_difference_in_changes_between_members_as_percent_of_their_mean_size": 31.4}}}, {"quantity": "the tetragonal (P4₂/nmc) phase's energy over the polar phase's, in meV per formula unit", "methods_and_checks": ["DFT, from structures that the learned potential PET-MAD proposed. Each semilocal functional has its own relaxations, and any other method is a single point on those of r²SCAN+rVV10. The nearest checks against measurements follow, for r²SCAN+rVV10. The tetragonal phase's energy over the monoclinic's at 0 K, against the heats of that change in hot HfO2 and ZrO2: 28% too high on 2 values (mark 30%); the change is 98% off. This missed our marks. Whether the dopants with which one lab found a high remanent polarisation (Y, La, Sr, Ba, Nd, Sm and Er) favour polar over monoclinic HfO2, at 6.25%, more than those with a low one (Al, Ga, In, Mg, Co and Ni): 42 of 42 pairs go the right way. This met our marks. The order within either group wasn't tested. Which way HfO2's phases move with more Y, Sr, Ba, Mg or Ce, against experiment: 5 of 6 go the right way. This met our marks. The wrong one is Mg's."], "members": [{"member": "Al", "r²SCAN+rVV10": -10.0, "r²SCAN": -5.9, "PBEsol": -5.8, "LDA": -20.8, "HSE06": -3.3}, {"member": "Y", "r²SCAN+rVV10": -4.7, "r²SCAN": 2.6, "PBEsol": -3.9, "LDA": -25.1, "HSE06": 3.6}, {"member": "La", "r²SCAN+rVV10": -7.8, "r²SCAN": -3.0, "PBEsol": -6.3, "LDA": -21.2, "HSE06": -0.8}], "agreement": {"margin": 2.0, "all methods": {"on_each_member's_sign": {"agree": 1, "disagree": 1, "too_close_to_tell": 1}, "on_each_pair's_order": {"agree": 0, "disagree": 2, "too_close_to_tell": 1}}, "r²SCAN against r²SCAN+rVV10": {"on_each_member's_sign": {"agree": 2, "disagree": 1}, "on_each_pair's_order": {"agree": 3, "disagree": 0}, "mean_difference": 5.4, "mean_absolute_difference_as_percent_of_the_mean_size": 72.0, "mean_absolute_difference_in_changes_between_members_as_percent_of_their_mean_size": 60.4}, "PBEsol against r²SCAN+rVV10": {"on_each_member's_sign": {"agree": 3, "disagree": 0}, "on_each_pair's_order": {"agree": 1, "disagree": 0, "too_close_to_tell": 2}, "mean_difference": 2.17, "mean_absolute_difference_as_percent_of_the_mean_size": 28.9, "mean_absolute_difference_in_changes_between_members_as_percent_of_their_mean_size": 64.2}, "LDA against r²SCAN+rVV10": {"on_each_member's_sign": {"agree": 3, "disagree": 0}, "on_each_pair's_order": {"agree": 0, "disagree": 2, "too_close_to_tell": 1}, "mean_difference": -14.9, "mean_absolute_difference_as_percent_of_the_mean_size": 198.2, "mean_absolute_difference_in_changes_between_members_as_percent_of_their_mean_size": 181.1}, "HSE06 against r²SCAN+rVV10": {"on_each_member's_sign": {"agree": 1, "disagree": 1, "too_close_to_tell": 1}, "on_each_pair's_order": {"agree": 3, "disagree": 0}, "mean_difference": 7.33, "mean_absolute_difference_as_percent_of_the_mean_size": 97.8, "mean_absolute_difference_in_changes_between_members_as_percent_of_their_mean_size": 30.2}}}, {"quantity": "the polar phase's gap, in eV", "methods_and_checks": ["DFT, from structures that the learned potential PET-MAD proposed. Each semilocal functional has its own relaxations, and any other method is a single point on those of r²SCAN+rVV10. The gap counts a defect's level. The nearest checks against measurements follow. The HSE06 gap, against a film of Hf0.5Zr0.5O2: 6% too high on 1 value (mark 10%). This met our marks."], "members": [{"member": "Al", "r²SCAN+rVV10": 4.07, "r²SCAN": 4.12, "PBEsol": 3.63, "LDA": 3.62, "HSE06": 5.2}, {"member": "Y", "r²SCAN+rVV10": 3.93, "r²SCAN": 3.99, "PBEsol": 3.51, "LDA": 3.49, "HSE06": 5.03}, {"member": "La", "r²SCAN+rVV10": 4.05, "r²SCAN": 4.07, "PBEsol": 3.58, "LDA": 3.6, "HSE06": 5.16}], "agreement": {"margin": 0.03, "all methods": {"on_each_member's_sign": {"agree": 3, "disagree": 0}, "on_each_pair's_order": {"agree": 2, "disagree": 0, "too_close_to_tell": 1}}, "r²SCAN against r²SCAN+rVV10": {"on_each_member's_sign": {"agree": 3, "disagree": 0}, "on_each_pair's_order": {"agree": 2, "disagree": 0, "too_close_to_tell": 1}, "mean_difference": 0.0433, "mean_absolute_difference_as_percent_of_the_mean_size": 1.1, "mean_absolute_difference_in_changes_between_members_as_percent_of_their_mean_size": 28.6}, "PBEsol against r²SCAN+rVV10": {"on_each_member's_sign": {"agree": 3, "disagree": 0}, "on_each_pair's_order": {"agree": 2, "disagree": 0, "too_close_to_tell": 1}, "mean_difference": -0.443, "mean_absolute_difference_as_percent_of_the_mean_size": 11.0, "mean_absolute_difference_in_changes_between_members_as_percent_of_their_mean_size": 35.7}, "LDA against r²SCAN+rVV10": {"on_each_member's_sign": {"agree": 3, "disagree": 0}, "on_each_pair's_order": {"agree": 2, "disagree": 0, "too_close_to_tell": 1}, "mean_difference": -0.447, "mean_absolute_difference_as_percent_of_the_mean_size": 11.1, "mean_absolute_difference_in_changes_between_members_as_percent_of_their_mean_size": 7.1}, "HSE06 against r²SCAN+rVV10": {"on_each_member's_sign": {"agree": 3, "disagree": 0}, "on_each_pair's_order": {"agree": 2, "disagree": 0, "too_close_to_tell": 1}, "mean_difference": 1.11, "mean_absolute_difference_as_percent_of_the_mean_size": 27.7, "mean_absolute_difference_in_changes_between_members_as_percent_of_their_mean_size": 21.4}}}, {"quantity": "the barrier to uniform reversal by the tetragonal structure, in meV per formula unit", "methods_and_checks": ["DFT, from structures that the learned potential PET-MAD proposed. Each semilocal functional has its own relaxations, and any other method is a single point on those of r²SCAN+rVV10. A barrier is its top over the starting state, so it leaves out the larger climb from any lower structure on the way. Barriers have no measured values. The nearest checks against measurements follow, for r²SCAN+rVV10. The steepest slope of a uniform reversal's energy against its polarisation, on the route where it's least, against the coercive fields along c of (111) HfO2 films with Ce, Y or Zr: 7.7 times as large on 5 values (mark 50%). This missed our marks. Films switch by nuclei and moving walls."], "members": [{"member": "Al", "note": "No value, as the reversed state relaxed to a structure nearer to the tetragonal phase."}, {"member": "Y", "r²SCAN+rVV10": 24.8, "r²SCAN": 24.6, "PBEsol": 25.0, "LDA": 21.7, "HSE06": 24.6}, {"member": "La", "r²SCAN+rVV10": 14.9, "r²SCAN": 15.9, "PBEsol": 13.7, "LDA": 9.1, "HSE06": 16.2}], "agreement": {"margin": 2.0, "all methods": {"on_each_member's_sign": {"agree": 2, "disagree": 0}, "on_each_pair's_order": {"agree": 1, "disagree": 0}}, "r²SCAN against r²SCAN+rVV10": {"on_each_member's_sign": {"agree": 2, "disagree": 0}, "on_each_pair's_order": {"agree": 1, "disagree": 0}, "mean_difference": 0.4, "mean_absolute_difference_as_percent_of_the_mean_size": 3.0, "mean_absolute_difference_in_changes_between_members_as_percent_of_their_mean_size": 12.1}, "PBEsol against r²SCAN+rVV10": {"on_each_member's_sign": {"agree": 2, "disagree": 0}, "on_each_pair's_order": {"agree": 1, "disagree": 0}, "mean_difference": -0.5, "mean_absolute_difference_as_percent_of_the_mean_size": 3.5, "mean_absolute_difference_in_changes_between_members_as_percent_of_their_mean_size": 14.1}, "LDA against r²SCAN+rVV10": {"on_each_member's_sign": {"agree": 2, "disagree": 0}, "on_each_pair's_order": {"agree": 1, "disagree": 0}, "mean_difference": -4.45, "mean_absolute_difference_as_percent_of_the_mean_size": 22.4, "mean_absolute_difference_in_changes_between_members_as_percent_of_their_mean_size": 27.3}, "HSE06 against r²SCAN+rVV10": {"on_each_member's_sign": {"agree": 2, "disagree": 0}, "on_each_pair's_order": {"agree": 1, "disagree": 0}, "mean_difference": 0.55, "mean_absolute_difference_as_percent_of_the_mean_size": 3.8, "mean_absolute_difference_in_changes_between_members_as_percent_of_their_mean_size": 15.2}}}, {"quantity": "the barrier to uniform reversal across the cation planes, in meV per formula unit", "methods_and_checks": ["DFT, from structures that the learned potential PET-MAD proposed. Each semilocal functional has its own relaxations, and any other method is a single point on those of r²SCAN+rVV10. A barrier is its top over the starting state, so it leaves out the larger climb from any lower structure on the way. Barriers have no measured values. The nearest checks against measurements follow, for r²SCAN+rVV10. The steepest slope of a uniform reversal's energy against its polarisation, on the route where it's least, against the coercive fields along c of (111) HfO2 films with Ce, Y or Zr: 7.7 times as large on 5 values (mark 50%). This missed our marks. Films switch by nuclei and moving walls."], "members": [{"member": "Al", "r²SCAN+rVV10": 120.3, "r²SCAN": 134.7, "PBEsol": 123.7, "LDA": 117.8, "HSE06": 154.6}, {"member": "Y", "r²SCAN+rVV10": 149.7, "r²SCAN": 160.1, "PBEsol": 150.8, "LDA": 149.8, "HSE06": 179.2}, {"member": "La", "r²SCAN+rVV10": 131.2, "r²SCAN": 139.1, "PBEsol": 133.3, "LDA": 137.8, "HSE06": 155.8}], "agreement": {"margin": 2.0, "all methods": {"on_each_member's_sign": {"agree": 3, "disagree": 0}, "on_each_pair's_order": {"agree": 2, "disagree": 0, "too_close_to_tell": 1}}, "r²SCAN against r²SCAN+rVV10": {"on_each_member's_sign": {"agree": 3, "disagree": 0}, "on_each_pair's_order": {"agree": 3, "disagree": 0}, "mean_difference": 10.9, "mean_absolute_difference_as_percent_of_the_mean_size": 8.2, "mean_absolute_difference_in_changes_between_members_as_percent_of_their_mean_size": 22.1}, "PBEsol against r²SCAN+rVV10": {"on_each_member's_sign": {"agree": 3, "disagree": 0}, "on_each_pair's_order": {"agree": 3, "disagree": 0}, "mean_difference": 2.2, "mean_absolute_difference_as_percent_of_the_mean_size": 1.6, "mean_absolute_difference_in_changes_between_members_as_percent_of_their_mean_size": 7.8}, "LDA against r²SCAN+rVV10": {"on_each_member's_sign": {"agree": 3, "disagree": 0}, "on_each_pair's_order": {"agree": 3, "disagree": 0}, "mean_difference": 1.4, "mean_absolute_difference_as_percent_of_the_mean_size": 2.3, "mean_absolute_difference_in_changes_between_members_as_percent_of_their_mean_size": 31.0}, "HSE06 against r²SCAN+rVV10": {"on_each_member's_sign": {"agree": 3, "disagree": 0}, "on_each_pair's_order": {"agree": 2, "disagree": 0, "too_close_to_tell": 1}, "mean_difference": 29.5, "mean_absolute_difference_as_percent_of_the_mean_size": 22.0, "mean_absolute_difference_in_changes_between_members_as_percent_of_their_mean_size": 33.0}}}, {"quantity": "the barrier on the lowest free path found, in meV per formula unit", "methods_and_checks": ["DFT, from structures that the learned potential PET-MAD proposed. Each semilocal functional has its own relaxations, and any other method is a single point on those of r²SCAN+rVV10. A barrier is its top over the starting state, so it leaves out the larger climb from any lower structure on the way. On a free path the rows of atoms needn't reverse in step, so its barrier depends on the cell's size. The main method is r²SCAN+rVV10. The other methods have only the saddle that is highest in the main one. Barriers have no measured values. The nearest checks against measurements follow, for r²SCAN+rVV10. The steepest slope of a uniform reversal's energy against its polarisation, on the route where it's least, against the coercive fields along c of (111) HfO2 films with Ce, Y or Zr: 7.7 times as large on 5 values (mark 50%). This missed our marks. Films switch by nuclei and moving walls."], "members": [{"member": "Al", "note": "Not every route had a reversed state to search towards.", "r²SCAN+rVV10": 13.7, "r²SCAN": 12.1, "PBEsol": 16.6, "LDA": 18.0, "HSE06": 12.1}, {"member": "Y", "r²SCAN+rVV10": 15.5, "r²SCAN": 16.6, "PBEsol": 15.9, "LDA": 10.7, "HSE06": 16.2}, {"member": "La", "r²SCAN+rVV10": 10.2, "r²SCAN": 11.3, "PBEsol": 9.3, "LDA": 4.4, "HSE06": 11.5}], "agreement": {"margin": 2.0, "all methods": {"on_each_member's_sign": {"agree": 3, "disagree": 0}, "on_each_pair's_order": {"agree": 1, "disagree": 1, "too_close_to_tell": 1}}, "r²SCAN against r²SCAN+rVV10": {"on_each_member's_sign": {"agree": 3, "disagree": 0}, "on_each_pair's_order": {"agree": 1, "disagree": 0, "too_close_to_tell": 2}, "mean_difference": 0.2, "mean_absolute_difference_as_percent_of_the_mean_size": 9.6, "mean_absolute_difference_in_changes_between_members_as_percent_of_their_mean_size": 50.9}, "PBEsol against r²SCAN+rVV10": {"on_each_member's_sign": {"agree": 3, "disagree": 0}, "on_each_pair's_order": {"agree": 2, "disagree": 0, "too_close_to_tell": 1}, "mean_difference": 0.8, "mean_absolute_difference_as_percent_of_the_mean_size": 10.7, "mean_absolute_difference_in_changes_between_members_as_percent_of_their_mean_size": 71.7}, "LDA against r²SCAN+rVV10": {"on_each_member's_sign": {"agree": 3, "disagree": 0}, "on_each_pair's_order": {"agree": 2, "disagree": 0, "too_close_to_tell": 1}, "mean_difference": -2.1, "mean_absolute_difference_as_percent_of_the_mean_size": 37.8, "mean_absolute_difference_in_changes_between_members_as_percent_of_their_mean_size": 190.6}, "HSE06 against r²SCAN+rVV10": {"on_each_member's_sign": {"agree": 3, "disagree": 0}, "on_each_pair's_order": {"agree": 1, "disagree": 0, "too_close_to_tell": 2}, "mean_difference": 0.133, "mean_absolute_difference_as_percent_of_the_mean_size": 9.1, "mean_absolute_difference_in_changes_between_members_as_percent_of_their_mean_size": 54.7}}}, {"quantity": "the polarisation that reverses by the tetragonal structure, in μC/cm²", "methods_and_checks": ["DFT, from structures that the learned potential PET-MAD proposed. Each semilocal functional has its own relaxations, and any other method is a single point on those of r²SCAN+rVV10. The nearest checks against measurements follow, for r²SCAN+rVV10. The polarisation by the tetragonal route, against spontaneous ones inferred from Y-doped HfO2 films: 12% off on 3 values (mark 20%). This met our marks. That polarisation, against √3 times the remanent one of (111) HfO2 films with Ce, Y or Zr: 2.1 times as large on 5 values (mark 20%); the changes are 46% off; 2 of 2 go the right way. This missed our marks. A remanent value counts only the part of a film that is polar and switches."], "members": [{"member": "Al", "note": "No value, as the reversed state relaxed to a structure nearer to the tetragonal phase."}, {"member": "Y", "r²SCAN+rVV10": 48.0, "r²SCAN": 46.3, "PBEsol": 48.9, "LDA": 50.3}, {"member": "La", "r²SCAN+rVV10": 41.1, "r²SCAN": 40.1, "PBEsol": 41.9, "LDA": 39.9}], "agreement": {"margin": 0.3, "all methods": {"on_each_member's_sign": {"agree": 2, "disagree": 0}, "on_each_pair's_order": {"agree": 1, "disagree": 0}}, "r²SCAN against r²SCAN+rVV10": {"on_each_member's_sign": {"agree": 2, "disagree": 0}, "on_each_pair's_order": {"agree": 1, "disagree": 0}, "mean_difference": -1.35, "mean_absolute_difference_as_percent_of_the_mean_size": 3.0, "mean_absolute_difference_in_changes_between_members_as_percent_of_their_mean_size": 10.1}, "PBEsol against r²SCAN+rVV10": {"on_each_member's_sign": {"agree": 2, "disagree": 0}, "on_each_pair's_order": {"agree": 1, "disagree": 0}, "mean_difference": 0.85, "mean_absolute_difference_as_percent_of_the_mean_size": 1.9, "mean_absolute_difference_in_changes_between_members_as_percent_of_their_mean_size": 1.4}, "LDA against r²SCAN+rVV10": {"on_each_member's_sign": {"agree": 2, "disagree": 0}, "on_each_pair's_order": {"agree": 1, "disagree": 0}, "mean_difference": 0.55, "mean_absolute_difference_as_percent_of_the_mean_size": 3.9, "mean_absolute_difference_in_changes_between_members_as_percent_of_their_mean_size": 50.7}}}, {"quantity": "the polarisation that reverses across the cation planes, in μC/cm²", "methods_and_checks": ["DFT, from structures that the learned potential PET-MAD proposed. Each semilocal functional has its own relaxations, and any other method is a single point on those of r²SCAN+rVV10. The nearest checks against measurements follow, for r²SCAN+rVV10. The polarisation by the tetragonal route, against spontaneous ones inferred from Y-doped HfO2 films: 12% off on 3 values (mark 20%). This met our marks. That polarisation, against √3 times the remanent one of (111) HfO2 films with Ce, Y or Zr: 2.1 times as large on 5 values (mark 20%); the changes are 46% off; 2 of 2 go the right way. This missed our marks. A remanent value counts only the part of a film that is polar and switches."], "members": [{"member": "Al", "r²SCAN+rVV10": 74.3, "r²SCAN": 76.1, "PBEsol": 73.0, "LDA": 72.6}, {"member": "Y", "r²SCAN+rVV10": 68.5, "r²SCAN": 69.6, "PBEsol": 68.1, "LDA": 68.6}, {"member": "La", "r²SCAN+rVV10": 69.2, "r²SCAN": 70.3, "PBEsol": 69.3, "LDA": 70.2}], "agreement": {"margin": 0.3, "all methods": {"on_each_member's_sign": {"agree": 3, "disagree": 0}, "on_each_pair's_order": {"agree": 3, "disagree": 0}}, "r²SCAN against r²SCAN+rVV10": {"on_each_member's_sign": {"agree": 3, "disagree": 0}, "on_each_pair's_order": {"agree": 3, "disagree": 0}, "mean_difference": 1.33, "mean_absolute_difference_as_percent_of_the_mean_size": 1.9, "mean_absolute_difference_in_changes_between_members_as_percent_of_their_mean_size": 12.1}, "PBEsol against r²SCAN+rVV10": {"on_each_member's_sign": {"agree": 3, "disagree": 0}, "on_each_pair's_order": {"agree": 3, "disagree": 0}, "mean_difference": -0.533, "mean_absolute_difference_as_percent_of_the_mean_size": 0.8, "mean_absolute_difference_in_changes_between_members_as_percent_of_their_mean_size": 24.1}, "LDA against r²SCAN+rVV10": {"on_each_member's_sign": {"agree": 3, "disagree": 0}, "on_each_pair's_order": {"agree": 3, "disagree": 0}, "mean_difference": -0.2, "mean_absolute_difference_as_percent_of_the_mean_size": 1.3, "mean_absolute_difference_in_changes_between_members_as_percent_of_their_mean_size": 46.6}}}]}